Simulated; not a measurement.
{"formula": "PrTa3O9", "space_group": "P2_1/m", "property": "dielectric response", "method": {"name": "r²SCAN perturbation theory, at 0 K", "program": "our DFT code", "known_error": "In our tests against measurements, in r²SCAN, electronic permittivities under 5, in transition metals' compounds, were typically 10% off (4 crystals); in oxides with 4f in the core, three electronic ones were within 7%."}, "notes": ["The indices and the reflectance, at normal incidence, hold well below the gap and above the vibrations, and the polarisability is by Clausius and Mossotti's relation. A single permittivity is a mean over directions, and the single index and the reflectance follow from the mean electronic permittivity. The principal indices are listed lowest first, and the birefringence is their spread.", "Tensors have x along a and y in the plane of a and b, and a Born tensor is that of the atom at its site's listed position, with a row for each direction of the field. An element's sites are numbered in the structure's order.", "The listed frequencies are harmonic, at Γ and transverse, with each degenerate set given once, and a negative one is imaginary. Stability away from Γ wasn't calculated.", "The values leave out spin–orbit coupling.", "The remaining notes are on the crystal's structure and ground state.", "Pr is calculated as trivalent, with its 4f electrons held in the core, so their moment and levels are left out. Its PAW file is pslibrary's, regenerated with an added f projector that was set by agreement with VASP.", "Pr's filled 4f level can really lie above the anions' bands, and narrow the gap greatly.", "The gap in r²SCAN is usually too narrow, unless a real 4f level lies inside it.", "The ground state's values with spin–orbit coupling are our DFT code's without it, plus the changes that VASP finds in r²SCAN, since our DFT code can't add it with our PAW files that hold 4f electrons in the core."], "caution": "Some of these results are doubtful; see the notes after them.", "values": {"static_permittivity": null, "electronic_permittivity": 4.85, "ionic_permittivity": null, "refractive_index": 2.2, "principal_refractive_indices": [2.133, 2.201, 2.271], "birefringence": 0.138, "reflectance_below_the_gap": 0.141, "electronic_polarisability_Å3_per_formula_unit": 22.7, "static_permittivity_tensor": null, "electronic_permittivity_tensor": [[4.81, 0, 0.09], [0, 5.16, 0], [0.09, 0, 4.58]], "born_charges_e": [{"site": "Pr", "mean": 4.21, "tensor": [[5.04, 0, 0.52], [0, 4.1, 0], [0.28, 0, 3.51]]}, {"site": "Ta1", "mean": 8.27, "tensor": [[7.6, -1.32, -0.88], [1.37, 9.27, -0.01], [1.47, 0.07, 7.92]]}, {"site": "Ta2", "mean": 6.77, "tensor": [[6.5, 0.2, 0.42], [-1.02, 7.38, -0.38], [-0.45, -0.12, 6.44]]}, {"site": "O1", "mean": -3.28, "tensor": [[-1.41, 0, 0.19], [0, -7.02, 0], [-0.16, 0, -1.42]]}, {"site": "O2", "mean": -2.94, "tensor": [[-1.76, 0, -0.46], [0, -5.41, 0], [-0.42, 0, -1.65]]}, {"site": "O3", "mean": -2.9, "tensor": [[-1.95, 0, 0.25], [0, -5.41, 0], [0.41, 0, -1.33]]}, {"site": "O4", "mean": -2.95, "tensor": [[-3.76, 0.28, 1.71], [0.43, -1.75, 0.34], [1.54, 0.35, -3.35]]}, {"site": "O5", "mean": -2.72, "tensor": [[-2.88, 0.24, 0.36], [0.2, -2.14, -0.33], [0.68, -0.24, -3.15]]}, {"site": "O6", "mean": -2.78, "tensor": [[-3.61, -0.11, -2.29], [0.01, -1.26, 0.11], [-2.55, 0.06, -3.46]]}], "infrared_active_frequencies_cm-1": [-59, 65, 88, 114, 116, 132, 142, 152, 166, 174, 181, 198, 199, 220, 237, 241, 261, 309, 319, 326, 332, 334, 337, 343, 383, 384, 395, 431, 458, 459, 475, 486, 552, 579, 584, 626, 676, 823, 878], "permittivity_that_each_adds": null, "other_optical_frequencies_cm-1": [73, 90, 126, 139, 149, 165, 173, 194, 205, 211, 246, 254, 280, 286, 307, 335, 350, 353, 366, 369, 393, 412, 418, 448, 455, 474, 485, 542, 594, 610, 643, 658, 695, 872, 939, 962], "highest_polar_longitudinal_frequency_cm-1": 940}, "structure": {"cell": {"a": 5.44, "b": 7.571, "c": 8.215, "beta": 92.42}, "sites": [["Pr", "2e", 0.0331, 0.25, 0.4337], ["Ta", "2a", 0, 0, 0], ["Ta", "4f", 0.4743, 0.0072, 0.6995], ["O", "2e", 0.0831, 0.25, 0.9856], ["O", "2e", 0.3565, 0.25, 0.6623], ["O", "2e", 0.4452, 0.25, 0.3115], ["O", "4f", 0.1561, 0.5535, 0.7876], ["O", "4f", 0.2681, 0.5367, 0.4672], ["O", "4f", 0.316, 0.5476, 0.1223]], "relaxed_in": "r²SCAN", "starting_structure": "a measured one from the Crystallography Open Database"}, "ground_state": {"method": "r²SCAN", "program": "our DFT code", "energy_above_hull_meV_per_atom": 0, "magnetic_order_without_4f_moments": "none"}, "notes_on_the_results": {"notes": ["The static permittivity is too unsure to count as a result. A vibration at Γ is imaginary, at 59i cm⁻¹, so in r²SCAN the crystal would distort, unless zero-point motion or heat holds it. The ions' response holds only at a minimum. Moving the atoms along the vibration at 59i cm⁻¹ would lower the space group to P2_1. From the electrons and the real vibrations alone, the static permittivity would be 69.0 along b, and from 27.5 to 34.1 in the plane of a and c, with a mean of 43.5. That leaves out a polar vibration that came out imaginary or at zero, so a real crystal's value may be far higher for a field along that vibration's dipole.", "The lowest optical vibration's kinetic energy is 89% Ta, and the highest one's 99% O.", "By site, the lowest vibration's kinetic energy is 79% Ta1.", "The structure's symmetry forbids piezoelectricity."]}, "run_times": {"this_property": ["Our DFT code, r²SCAN DFPT Γ-point phonons, permittivity and Born charges with their ground state (26 atoms, 24 k-points, 96-point k-mesh for the field's response in a reduced basis): 8.8 min on 16 vCPUs (AMD EPYC)."]}}